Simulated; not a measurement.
{"formula": "Rb3NpCl7", "space_group": "Cm", "property": "refractive index and optical absorption", "method": {"name": "r²SCAN+rVV10 by independent particles, moved to HSE06's gap, without excitons, local fields, phonons or spin–orbit coupling", "program": "dft", "known_error": "We have no test on magnets, and in our tests on 54 other crystals with direct gaps over 1.2 eV, it missed the refractive index measured below the gap by 3% on average."}, "notes": ["In a magnet one shift for all transitions is crude, and those within an ion's own shell, which colour many such crystals, are missing. With Np, spin–orbit coupling could lower the edge by anything from almost nothing to about 1.2 eV, and no value from this spectrum is corrected for that. If p, d or f levels of Np form a band edge, spin–orbit coupling mixes them, which can brighten a weak or forbidden transition, though not one that parity forbids, and can shrink the spread between polarisations. r²SCAN+rVV10 misplaces the f levels of Np, so the transitions from or to them are unreliable.", "Spin–orbit coupling, which is left out, splits a partly filled f shell, and may change the gap and this spectrum markedly.", "The onsets share the error of HSE06's gap. We have no test on such magnets, and in our tests on four magnetic dioxides of actinides HSE06 missed the measured gap by 0.3 eV on average.", "Coordinates of k are in the reciprocal axes of the conventional cell.", "The remaining notes are on the crystal's structure and ground state.", "A partly filled 5f shell has several states in r²SCAN, and a calculation can end in one that is up to 0.1 eV per atom above the lowest, with another gap and another ranking of the magnetic orders.", "The ground state's moments on neptunium are the spins alone, without the orbital moments that spin–orbit coupling brings. The real moments on neptunium, and their order, may be quite different, or they may vanish.", "r²SCAN puts the filled 5f levels of neptunium too high and the empty ones too low, so the real gap may be much wider than r²SCAN's, as it was by 1.5 to 2 eV in our tests of three dioxides.", "r²SCAN+rVV10 can choose the wrong magnetic order, or give one to a crystal that really has none."], "caution": "The crystal's structure or ground state is in some doubt; see the notes after the results.", "values": {"refractive_index_at_long_wavelengths": 1.67, "electronic_permittivity": 2.79, "refractive_index_at_589_nm": 1.71, "refractive_index_at_589_nm_by_polarisation": {"at 12° from a": 1.68, "at 50° from c": 1.71, "along b": 1.73}, "birefringence_at_long_wavelengths": 0.034, "birefringence_at_589_nm": 0.049, "abbe_number": 21, "onset_of_direct_absorption_at_1_per_μm_eV": 3.02, "onset_above_band_gap_eV": 0.06, "onset_of_direct_absorption_at_10_per_μm_eV": 4.53, "direct_absorption_at_589_nm_per_μm": 0, "efficiency_of_an_ideal_solar_cell_0.5_μm_thick_by_direct_absorption_percent": 3.6}, "structure": {"cell": {"a": 11.1, "b": 9.898, "c": 8.382, "beta": 127.86}, "sites": [["Rb", "2a", 0, 0, 0], ["Rb", "4b", 0.0157, 0.2799, 0.5953], ["Np", "2a", 0.5582, 0, 0.1431], ["Cl", "2a", 0.3648, 0, 0.2286], ["Cl", "2a", 0.7098, 0, 0.9926], ["Cl", "2a", 0.8622, 0, 0.5151], ["Cl", "4b", 0.1283, 0.2521, 0.3166], ["Cl", "4b", 0.3732, 0.1708, 0.8407]], "relaxed_in": "r²SCAN+rVV10", "starting_structure": "a calculated one from the Alexandria database"}, "ground_state": {"method": "r²SCAN+rVV10", "program": "dft", "energy_above_hull_meV_per_atom": 61, "magnetic_order": "ferromagnetic", "kind_of_order_is_decided_in_this_method": false}, "notes_on_the_results": {"notes": ["Every transition is moved up by 1.44 eV, which makes the least direct gap 3.01 eV, as in HSE06. The band gap in HSE06 is 2.96 eV, and without phonons nothing is absorbed between the two.", "The transition across r²SCAN+rVV10's least direct gap, at the zone-boundary point k = (1, 0, −0.5), is forbidden or nearly so: its Kane energy 2|p|²/m is under 0.01 eV. No transition at that point up to 3.0 eV higher has a mean Kane energy of 1 eV.", "Some polarisation reaches 1 per μm at 3.01 eV, and at 4.02 eV all of them do, a spread of 1.01 eV. The first polarisation lies at 52° from c and the last at 5° from c, 47° apart. In between, the strongest absorption falls back to 0.75 per μm, at 3.21 eV.", "Up to 10 eV, the mean ε₂, smoothed by 0.1 eV, has 5 peaks, of which the lowest in energy and the most prominent are 0.47 at 3.8 eV, 1.8 at 6.4 eV, 1.1 at 7.4 eV and 1.9 at 8.4 eV.", "Sunlight (AM1.5G) offers 2.1 mA/cm² above the band gap of 2.96 eV, of which a film 500 nm thick on a mirror, with no reflection at its front, absorbs 1.5 by direct transitions. With only the radiative loss of a perfect absorber with that gap, a film's efficiency would be 3.6%.", "The remaining notes are on the crystal's structure and ground state.", "The magnetic order is undecided, since the lowest states are too close to rank with confidence. The spins lie 7.4 Å or more apart and hardly couple, so they would be paramagnetic at all but the lowest temperatures."]}, "run_times": {"this_property": ["HSE06 single point with band energies, 2 runs (11 atoms, 3×3×3 k-mesh, bands at 5 k-points, spin-polarised): 4.9 to 6.2 min each on 16 vCPUs (Intel Xeon).", "PBEsol+U single point, 2 runs (11 atoms, 2×2×2 k-mesh, spin-polarised): 10 to 23 s each on 4 vCPUs (Intel Xeon).", "PBEsol+U search for the lowest filling of the orbitals (11 atoms, 2×2×2 k-mesh, spin-polarised, light settings): 94 s on 4 vCPUs (Intel Xeon).", "r²SCAN+rVV10 single point with independent-particle optics, 2 runs (11 atoms, 128 k-points, spin-polarised): 1.9 min (1 k-point for the optics, 35 empty bands) and 15 min (75 empty bands, k·p interpolation between the k-points) on 16 vCPUs (Intel Xeon).", "Together these used 7.6 vCPU-hours."]}}